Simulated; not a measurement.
{"formula": "Ni2Pt3Zn4", "space_group": "C2/m", "property": "magnetic moments under pressure", "method": {"name": "r²SCAN, from cells of slightly less and more volume with the shape and atoms relaxed, at 0 K", "program": "dft", "known_error": "In our tests of r²SCAN on three strongly magnetic metals, the net moment's fall with pressure was within 12% of the measured one in two of them, but three times too small in YFe₂, and in 29 crystals whose d ln m/d ln V was 1 or more, another meta-GGA found no magnetic order in half, and typically differed by a factor of two in the rest."}, "notes": ["The values leave out spin–orbit coupling."], "caution": "The crystal's structure or ground state is in some doubt; see the notes after the results.", "structure": {"cell": {"a": 8.237, "b": 3.82, "c": 7.923, "beta": 105.36}, "sites": [["Ni", "4i", 0.3334, 0, 0.7803], ["Pt", "2a", 0, 0, 0], ["Pt", "4i", 0.3305, 0, 0.4266], ["Zn", "4i", 0.0058, 0, 0.3315], ["Zn", "4i", 0.3338, 0, 0.1054]], "relaxed_in": "r²SCAN", "starting_structure": "a calculated one from the Alexandria database"}, "values": {"log_moment_slope_with_log_volume": 7.47, "hydrostatic_bulk_modulus_GPa": 185}, "ground_state": {"method": "r²SCAN", "program": "dft", "energy_above_hull_meV_per_atom": 88, "magnetic_order": "antiferromagnetic", "kind_of_order_is_decided_in_this_method": false}, "notes_on_the_results": {"notes": ["With 2% less and more volume (steps of 0.02 in ln V), and the shape and atoms relaxed, in the same magnetic order, the pressure changes by +3.89 and −3.50 GPa, which is a bulk modulus of 185 GPa. Each 1% of volume changes a by 0.30%, b by 0.33% and c by 0.34%, and the angles too.", "The integral of the spin density's size, which is 0.08 μB per atom, changes by −14.46% when squeezed and by +15.41% when stretched, so d ln m/d ln V is 7.47.", "The remaining notes are on the crystal's structure and ground state.", "The magnetic order is undecided, since the lowest states are too close to rank with confidence. DFT often gives a metal weak moments that the real one lacks, so this one's may not be real."]}, "run_times": {"this_property": ["r²SCAN relaxation in a fixed cell, 9 runs (18 atoms, 450 k-points, spin-polarised): from 24 s (1 step) to 2.2 min (2 steps) on 16 vCPUs, summing to 14 min."]}}